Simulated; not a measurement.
{"formula": "NaTmMgCl6", "space_group": "P-31c", "property": "relaxed structure and formation energy", "method": {"name": "r²SCAN+rVV10", "program": "our DFT code"}, "notes": ["A learned potential took the relaxation's first steps, and DFT finished it. No distortion of lower symmetry was looked for, except any that an order of spins or orbitals brings, so the crystal may be unstable against one.", "The hull is built from a list of measured and predicted phases of these elements, in the same method. Most of those were relaxed by a learned potential and then loosely by DFT, which in a few left the potential's cell as it was.", "The formation energy is relative to bcc Na, hcp Tm (taken without spin, though weak 5d moments would lower that metal by about 25 meV per atom in r²SCAN with 4f frozen), hcp Mg and Cl₂ molecules.", "Our list of phases has no other structure of this formula, so none was compared.", "Tm is calculated as trivalent, with its 4f electrons held in the core, so their moment and levels are left out. Its PAW file is pslibrary's, regenerated with an added f projector that was set by agreement with VASP.", "Holding 4f in the core leaves false steps in formation energy from one lanthanide to the next. The energy above the hull mostly cancels these steps. A frozen 4f shell overstates the lanthanides' contraction. In our r²SCAN tests against measured cells, insulators' volumes were typically 2% too large with Pr or Nd and 1 to 2% too small with Dy to Tm, against 0.5% too large with Y, La or Lu. Tm's empty 4f level may really lie below the conduction band, and narrow the gap.", "The gap in r²SCAN+rVV10 is usually too narrow, unless a real 4f level lies inside it."], "values": {"formation_energy_eV_per_atom": -2.43, "energy_above_hull_meV_per_atom": 0, "band_gap_eV": 5.81, "gap_is_direct": false, "least_direct_gap_eV": 5.89, "density_g_per_cm3": 3.22, "volume_Å3_per_atom": 24.61, "magnetic_order_without_4f_moments": "none", "dimensions_of_bonding": 3, "is_polar": false, "nearest_neighbours_Å": {"Mg–Cl": 2.5, "Tm–Cl": 2.59, "Na–Cl": 2.8}, "neighbours": {"Na": "6 Cl at 2.80 Å [NaCl₆ octahedron]", "Tm": "6 Cl at 2.59 Å [TmCl₆ octahedron, angles 83 to 92°]", "Mg": "6 Cl at 2.50 Å [MgCl₆ octahedron]", "Cl": "1 Mg at 2.50 Å, 1 Tm at 2.59 Å and 1 Na at 2.80 Å"}, "shortest_distances_of_other_pairs_Å": {"Tm–Mg": 3.76}, "lowest_mixture_of_other_formulas": [{"formula": "NaTmCl4", "space_group": "P2/c", "share_of_atoms": 0.667, "formation_energy_eV_per_atom": -2.517, "structure_is_from": "the Materials Project"}, {"formula": "MgCl2", "space_group": "R-3m", "share_of_atoms": 0.333, "formation_energy_eV_per_atom": -2.229, "structure_is_from": "the Materials Project"}], "energy_above_that_mixture_meV_per_atom": -9}, "structure": {"cell": {"a": 6.516, "c": 12.044}, "sites": [["Na", "2b", 0, 0, 0], ["Tm", "2c", "1/3", "2/3", 0.25], ["Mg", "2d", "2/3", "1/3", 0.25], ["Cl", "12i", 0.0106, 0.3598, 0.6312]], "relaxed_in": "r²SCAN+rVV10", "before_relaxation": {"source": "a calculated one from the Alexandria database", "space_group": "P-31c", "cell": {"a": 6.631, "c": 12.535}, "sites": [["Na", "2b", 0, 0, 0], ["Tm", "2c", "1/3", "2/3", 0.25], ["Mg", "2d", "2/3", "1/3", 0.25], ["Cl", "12i", 0.0096, 0.3639, 0.6348]]}}, "notes_on_the_results": {"notes": ["Through its 6 Cl, Na shares corners with 6 Tm and 6 Mg. Through its 6 Cl, Tm shares edges with 3 Mg, and corners with 6 Na. Through its 6 Cl, Mg shares edges with 3 Tm, and corners with 6 Na.", "The relaxed crystal is itself among the listed phases, one from Alexandria.", "No moments survive from a start with parallel spins.", "The band gap is indirect, from Γ to a point near k = (0.67, −0.33, 0.19). The least direct gap lies at Γ. Here k is in the reciprocal axes of the conventional cell."], "on_the_method": {"known_error": "On compounds with a large volume per atom in our tests, it missed measured formation enthalpies by 0.06 eV per atom and volumes by 1.7% on average. Its competing phases and elements may have used any of our builds. Put on one zero, their energies agreed within 0.13 meV per atom in nine of ten, but about one magnetic run in fifty ended in another state."}}, "run_times": {"relaxation_and_ground_state": ["The learned potential PET-OMat, first guess at the structure, which DFT may not use (18 atoms): 8 s on 4 vCPUs (Intel Xeon).", "Our DFT code, r²SCAN+rVV10 single point (18 atoms, 32 k-points, spin-polarised): 32 s on 4 vCPUs (Intel Xeon).", "Our DFT code, r²SCAN+rVV10 single point (18 atoms, 108 k-points): 11 s on 16 vCPUs (Intel Xeon).", "Our DFT code, r²SCAN+rVV10 relaxation (18 atoms, 32 k-points, 5 steps): 16 s on 16 vCPUs (Intel Xeon).", "Our DFT code, r²SCAN+rVV10 single point with band energies, 3 runs (18 atoms, 32 k-points): from 5 s (bands at 26 k-points) to 15 s (bands at 46 k-points) on 16 vCPUs, summing to 35 s.", "Our DFT code, r²SCAN+rVV10 single point with band energies (18 atoms, 32 k-points, bands at 11 k-points): 23 s on 4 vCPUs (Intel Xeon).", "Together these used 21 vCPU-minutes."]}}